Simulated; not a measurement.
{"formula": "LiNbO3", "space_group": "R3c", "property": "a dopant's or impurity's charge states, levels and formation energy", "of": {"defect": "Cl on O's site"}, "series": ["Guests on O's site in LiNbO3 (R3c)", "Cl on O's site in different crystals"], "results": {"r²SCAN": {"method": {"name": "r²SCAN supercell at one k-point, searched from several starting structures in PBEsol, corrected for its size, and set against HSE06's band edges, with the energies of the states that are stable or nearly so from a larger supercell of 190 atoms", "program": "VASP 6.6.1 for the supercells and the alignment of the band edges, and our DFT code for the host's permittivities, gap in HSE06 and competing phases, with our own scripts for the search, the relaxations and the size correction", "known_error": "As it's run here, 16 levels of single donors were 0.12 eV from measured ones on average, or 39% of their mean depth. It gave no value for 4 more, which may be the harder ones. The tests of the method as it's run here weren't blind: the calculation, and our rules for which values count, were refined after results on those cases had been seen, though nothing was fitted to them. With earlier builds and no larger supercell, a blind test missed our pass mark on 20 donors, whose depths were 0.15 eV from measured ones on average (75% of the mean depth). Formation energies were checked only for 8 interstitial 3d metals in Si, and were 0.43 eV (16%) from measured ones on average, and mostly too low.", "formation_energies": "They are VASP's, all lowered by 0.19 eV, which is our DFT code's difference from it on single points at a charge of +1, each with its own elements. That is because VASP's PAW files here are lighter."}, "values": {"host_band_gap_in_HSE06_eV": 5.03, "stable_charges": [1, 0], "further_charges_may_be_stable": true, "transition_levels": [{"charges": "+1/0", "rests_on": "the carrier's orbital in the distorted cell without it, which avoids self-interaction", "above_valence_band_eV": 4.32, "below_conduction_band_eV": 0.71, "kind": "electron localised at the defect"}], "formation_energy_with_fermi_level_at_valence_band_top_eV": {"+1": -2.16, "0": 2.16}, "formation_energy_with_fermi_level_in_mid_gap_eV": 0.36, "growth_for_these_energies": {"favours_the_defect": "most", "chemical_potentials_from_elements_at_0_K_eV": {"Cl": -2.13, "O": -3.56}, "in_equilibrium_with": ["solid LiCl from the Materials Project", "solid LiNbO₂ from the Materials Project", "solid LiNb₃O₈ from the Materials Project"]}, "unpaired_electrons": {"+1": 0, "0": 1}, "capture_of_a_carrier": {"charge_before": 0, "captures": "hole", "zero_phonon_line_eV": 4.32, "relaxation_energy_eV": 0.82, "mean_phonon_energy_meV": 81, "huang_rhys_factor": 10.0, "classical_barrier_to_nonradiative_capture_eV": 3.75, "emission_peak_if_radiative_eV": 3.5, "emission_width_at_300_K_eV": 0.63}}, "bader_charges": {"method": "Bader's partition of r²SCAN's density in our DFT code, on VASP's structures and spins, in units of e. They are usually much smaller than formal charges.", "by_the_cell's_charge": {"+1": {"guest": -0.69, "atom_that_it_replaces": -1.26, "nearest_neighbours": [{"element": "Li", "count": 2, "mean_charge": 0.9, "in_the_perfect_crystal": 0.91}, {"element": "Nb", "count": 2, "mean_charge": 2.81, "in_the_perfect_crystal": 2.87}]}}}, "second_code": {"method": "Our DFT code repeated the stable states in r²SCAN as single points on VASP's structures and spins, with its own PAW files and its own energies of the elements. It then searched each for a lower electronic state, with the spin free and the atoms held. The structures, the band edges, any change in a larger supercell and any hydrogen-like estimate are taken from the first calculation, so those aren't checked. For a localised carrier only the closed shell at its structure was repeated, since its energy is taken from that.", "levels_above_valence_band": {"(+1/0)": {"VASP_eV": 4.32, "dft_eV": 4.42, "difference_as_percent_of_the_gap": 1.9}}, "formation_energy_from_the_elements_in_mid_gap": {"dft_eV": 1.78, "difference_as_percent": -9.8}, "search_by_charge": {"+1": "It found no state more than 0.05 eV lower."}}}, "HSE06": {"method": {"name": "HSE06 supercell at one k-point, with the atoms relaxed from where r²SCAN left them after a search in PBEsol, and corrected for its size, with r²SCAN's changes of energy in a larger supercell of 190 atoms", "program": "Our DFT code, after the semilocal runs in VASP 6.6.1, with our own scripts for the search, the relaxations and the size correction", "known_error": "As it's run here, 19 levels of single donors were 0.10 eV from measured ones on average, or 32% of their mean depth. It gave no value for 1 more, which may be the harder ones. The tests of the method as it's run here weren't blind: the calculation, and our rules for which values count, were refined after results on those cases had been seen, though nothing was fitted to them. With an earlier build of VASP, no larger supercell and the atoms held, a blind test missed our pass mark on 20 donors, whose depths were 0.13 eV from measured ones on average (59% of the mean depth)."}, "values": {"host_band_gap_eV": 5.13, "stable_charges": [1, 0], "further_charges_may_be_stable": true, "transition_levels": [{"charges": "+1/0", "above_valence_band_eV": 4.54, "below_conduction_band_eV": 0.59}], "capture_of_a_carrier": {"charge_before": 0, "captures": "hole", "zero_phonon_line_eV": 4.54, "relaxation_energy_eV": 1.02, "mean_phonon_energy_meV": 83, "huang_rhys_factor": 12.3, "classical_barrier_to_nonradiative_capture_eV": 3.05, "emission_peak_if_radiative_eV": 3.52, "emission_width_at_300_K_eV": 0.71}}}, "DD-RSH-CAM": {"method": {"name": "DD-RSH-CAM supercell at one k-point, with the atoms relaxed from where r²SCAN left them after a search in PBEsol, and corrected for its size, with r²SCAN's changes of energy in a larger supercell of 190 atoms", "program": "Our DFT code, after the semilocal runs in VASP 6.6.1, with our own scripts for the search, the relaxations and the size correction", "known_error": "As it's run here, 20 levels of single donors were 0.15 eV from measured ones on average, or 50% of their mean depth, and mostly too deep. The tests of the method as it's run here weren't blind: the calculation, and our rules for which values count, were refined after results on those cases had been seen, though nothing was fitted to them. With an earlier build of VASP, no larger supercell and the atoms held, a blind test missed our pass mark on 17 donors, whose depths were 0.19 eV from measured ones on average (79% of the mean depth)."}, "values": {"host_band_gap_eV": 6.19, "stable_charges": [1, 0], "further_charges_may_be_stable": true, "transition_levels": [{"charges": "+1/0", "above_valence_band_eV": 5.16, "below_conduction_band_eV": 1.03}], "capture_of_a_carrier": {"charge_before": 0, "captures": "hole", "zero_phonon_line_eV": 5.16, "relaxation_energy_eV": 1.1, "mean_phonon_energy_meV": 85, "huang_rhys_factor": 13.0, "classical_barrier_to_nonradiative_capture_eV": 3.75, "emission_peak_if_radiative_eV": 4.06, "emission_width_at_300_K_eV": 0.75}}}}, "formation_energy_from_the_elements_in_mid_gap": {"about": "The guest comes from its element at 0 K, and any atom that it replaces returns to its own, so no compound limits their chemical potentials. The Fermi level is in the middle of HSE06's gap, and each method has its own lowest charge there. The elements have r²SCAN's structures and magnetic orders in each method, but for weak moments and moves worth under 0.05 eV, and any change that r²SCAN found in a larger supercell is added in each. Unless it's noted otherwise, the r²SCAN and rev-vdW-DF2 values are VASP's, shifted by our DFT code's difference from it on single points in r²SCAN. The HSE06 value comes from the same code and supercells as its levels, with no dispersion forces. The rev-vdW-DF2 value comes from single points in VASP on r²SCAN's structures and spins, at each charge within 0.5 eV of the lowest in r²SCAN. HSE06's and rev-vdW-DF2's formation energies haven't been checked against measurements.", "r²SCAN": {"program": "VASP, shifted towards our DFT code", "charge": 1, "energy_eV": 1.78}, "HSE06": {"program": "our DFT code", "charge": 1, "energy_eV": 1.74, "by_charge_with_fermi_level_at_valence_band_top_eV": {"+1": -0.82, "0": 3.72}}, "rev-vdW-DF2": {"program": "VASP, shifted towards our DFT code", "charge": 1, "energy_eV": 1.8}, "agreement": {"on_the_sign": "they agree", "spread_eV": 0.06, "spread_as_percent_of_the_mean_size": 3}}, "explaining_quantities": {"about": "These are for the first supercell, and the charges that came out stable, except those whose energy is only an estimate. Each functional relaxes from the last one's structure, and stops once it's predicted to gain under 8 meV more (16 in r²SCAN, after its first step), so distances may be a few hundredths of an Å off its own minimum, or still the last one's. One k-point can split bonds that should be equal, by as much as 6% for a soft centre in a narrow gap, and so a splitting of that size doesn't show a real distortion. A guest's move off its site may be false too. Orbitals are Kohn–Sham ones at the supercell's one k-point, which misses the band edges, and count from that functional's own valence-band top with no correction for the cell's charge, so they aren't transition levels. The nearest atoms needn't all be bonded.", "host_band_edges_on_r²SCAN's_structure_with_the_mean_potentials_aligned": {"r²SCAN": {"valence_band_top_eV": 0.0, "conduction_band_bottom_eV": 3.94}, "HSE06": {"valence_band_top_eV": -0.71, "conduction_band_bottom_eV": 4.32}}, "host_static_permittivity_in_r²SCAN_principal_values": [24.3, 39.6, 39.6], "r²SCAN": {"moments_and_shares": "within VASP's atomic spheres", "nearest_atoms_of_the_replaced_atom_Å": {"Nb": [1.9, 2.14], "Li": [2.03, 2.23]}, "by_charge": {"+1": {"no_atom_moved_in_this_functional": true, "nearest_atoms_Å": {"Li": [2.2, 2.44], "Nb": [2.42, 2.49]}, "guest_off_its_site_Å": 0.31, "largest_move_of_a_host_atom_Å": 0.44, "the_cell's_moment_μB": 0, "highest_filled_orbital": {"eV": -0.01, "percent_on_the_guest": 18}, "lowest_empty_orbital": {"eV": 3.78, "percent_on_the_guest": 1}}, "0": {"nearest_atoms_Å": {"Li": [2.2, 2.42], "Nb": [2.38, 2.47]}, "guest_off_its_site_Å": 0.3, "largest_move_of_a_host_atom_Å": 0.41, "percent_of_the_trapped_carrier_on_the_guest": 1}}}, "HSE06": {"moments_and_shares": "Hirshfeld's and Voronoi's, in our DFT code", "nearest_atoms_of_the_replaced_atom_Å": {"Nb": [1.86, 2.14], "Li": [2.06, 2.25]}, "by_charge": {"+1": {"nearest_atoms_Å": {"Li": [2.2, 2.45], "Nb": [2.41, 2.47]}, "guest_off_its_site_Å": 0.33, "largest_move_of_a_host_atom_Å": 0.44, "the_cell's_moment_μB": 0, "highest_filled_orbital": {"eV": -0.02, "percent_on_the_guest": 21}, "lowest_empty_orbital": {"eV": 5.1, "percent_on_the_guest": 1}}, "0": {"nearest_atoms_Å": {"Li": [2.2, 2.43], "Nb": [2.37, 2.47]}, "guest_off_its_site_Å": 0.34, "largest_move_of_a_host_atom_Å": 0.42, "the_cell's_moment_μB": 1, "moment_on_the_guest_μB": 0.04, "highest_filled_orbital": {"eV": 3.76, "percent_on_the_guest": 4}, "lowest_empty_orbital": {"eV": 5.16, "percent_on_the_guest": 1}}}}, "DD-RSH-CAM": {"moments_and_shares": "Hirshfeld's and Voronoi's, in our DFT code", "nearest_atoms_of_the_replaced_atom_Å": {"Nb": [1.85, 2.13], "Li": [2.08, 2.25]}, "by_charge": {"+1": {"nearest_atoms_Å": {"Li": [2.22, 2.46], "Nb": [2.41, 2.49], "O": [2.77]}, "guest_off_its_site_Å": 0.34, "largest_move_of_a_host_atom_Å": 0.46, "the_cell's_moment_μB": 0, "highest_filled_orbital": {"eV": 0.07, "percent_on_the_guest": 31}, "lowest_empty_orbital": {"eV": 6.18, "percent_on_the_guest": 1}}, "0": {"nearest_atoms_Å": {"Li": [2.22, 2.45], "Nb": [2.38, 2.47], "O": [2.75]}, "guest_off_its_site_Å": 0.34, "largest_move_of_a_host_atom_Å": 0.43, "the_cell's_moment_μB": 1, "moment_on_the_guest_μB": 0.04, "highest_filled_orbital": {"eV": 3.88, "percent_on_the_guest": 4}, "lowest_empty_orbital": {"eV": 6.25, "percent_on_the_guest": 1}}}}}, "structure": {"host": {"relaxed_in": "r²SCAN", "relaxed_by": "our DFT code", "cell": {"a": 5.138, "c": 13.884}, "sites": [["Li", "6a", 0, 0, 0], ["Nb", "6a", 0, 0, 0.2181], ["O", "18b", 0.0448, 0.3435, 0.2812]], "starting_structure": "a measured one from the Crystallography Open Database"}, "defect_in_r²SCAN": {"supercell_vectors_Å": [[-5.138, -8.899, 0.0], [-10.275, 0.0, 0.0], [-5.138, -2.966, -9.256]], "the_16_nearest_atoms_from_the_guest_by_charge_Å": {"+1": [["Li", -1.97, -0.11, 0.96], ["Nb", 1.14, -1.87, -1.02], ["Li", 1.05, 1.47, -1.64], ["Nb", 1.03, 1.57, 1.63], ["O", -0.53, -1.47, -2.32], ["O", 0.08, 2.81, 0.16], ["O", -0.89, 1.5, -2.24], ["O", -0.63, 1.33, 2.48], ["O", -0.93, -1.45, 2.38], ["O", 0.02, -2.94, 0.03], ["O", 1.89, -0.26, -2.23], ["O", 2.52, 1.58, 0.09], ["O", -2.6, 1.58, 0.09], ["O", -2.5, -1.74, 0.07], ["O", 1.97, 0.11, 2.39], ["O", 2.66, -1.69, 0.06]], "0": [["Li", -1.98, -0.13, 0.95], ["Nb", 1.07, -1.87, -1.02], ["Li", 1.03, 1.42, -1.66], ["Nb", 1.02, 1.55, 1.63], ["O", 0.07, 2.79, 0.15], ["O", -0.6, -1.48, -2.34], ["O", -0.91, 1.5, -2.27], ["O", -0.64, 1.32, 2.49], ["O", 1.88, -0.28, -2.25], ["O", -0.94, -1.46, 2.38], ["O", 2.51, 1.56, 0.09], ["O", -0.01, -2.99, 0.06], ["O", -2.62, 1.55, 0.09], ["O", -2.5, -1.76, 0.07], ["O", 1.95, 0.09, 2.38], ["O", 2.72, -1.78, 0.08]]}}}, "notes": {"on all the methods": ["Charges from +1 to −1 were calculated, in a supercell of 80 atoms whose images lie 10.3 Å apart. There, at one mean-value k-point, away from Γ, VASP relaxed 22 defect structures with PBEsol, and then, with r²SCAN, the best at each charge that the defect held. A relaxation stops, often at its first step in the second functional, once it is predicted to gain under 4 meV more in the first or 8 meV in the second (16 after its first step), and that gain is counted. One that runs out of steps may have up to 50 meV left. The size correction (after Kumagai and Oba) uses a static permittivity of 24 to 40 by axis. Of the structures in PBEsol, 8 began from random distortions, at charges of +1 and 0. Where PBEsol left other forms near the best there, the lowest few were relaxed in r²SCAN too. That stage found no clearly lower state that is counted.", "At a charge of −1 the extra electrons spread widely from each of the search's usual starting structures that settled in PBEsol, whose conduction band lies too low. So four distorted starting structures were relaxed again at a k-point where that band lies 0.20 eV higher. None gave a settled structure with those electrons localised in the gap. A DX centre isn't ruled out.", "Only the nearest neighbours are listed, so longer bonds may be left out.", "Every value leaves out spin–orbit coupling, which in r²SCAN narrows the host's gap by 0.04 eV (1%).", "The host was relaxed with its symmetry kept. On a coarser k-mesh that both codes took, VASP's gap with the supercell's PAW files differs from our DFT code's in HSE06 by −0.108 eV (−2.2%), and in DD-RSH-CAM by −0.125 eV (−2.1%). The conduction-band bottom is set by our DFT code's gap, so depths below it from VASP's cells would change by as much against VASP's own.", "DD-RSH-CAM's share of exact exchange comes from the electronic permittivity in r²SCAN, and wasn't made self-consistent. Fitted to the screening in the random-phase approximation on r²SCAN's bands, its inverse range is 1.40 Å⁻¹.", "The search can still miss a lower structure. In 91 settled defects of a random sample, twelve further random starting structures at each charge that they held lowered the least energy at some Fermi level by over 0.1 eV in 11, in r²SCAN's first supercell. The median of those falls was 0.4 eV (17% of the gap), and the largest 1.9 eV. Counting unstable charges too, 27 of 424 states fell by over 0.1 eV. This record's values include no such further random structures.", "To scale any error here, 0.1 eV is 2% of this crystal's gap in HSE06. The tests and other runs of ours that the methods' notes cite mostly used earlier builds of the programs."], "on r²SCAN": ["Aligned by the mean electrostatic potential, HSE06's valence-band top lies 0.71 eV below r²SCAN's, and its conduction-band bottom 0.38 eV above r²SCAN's, whose gap is 3.94 eV with the supercell's settings. Unless it is said below, a deep level stays put while those edges move, so its depth changes by that edge's shift.", "With r²SCAN, VASP also relaxed the states that are stable or nearly so in a larger supercell, of 190 atoms whose images lie 13.7 Å apart, and corrected them likewise. That changed their energies by −0.04 eV at +1 and −0.08 eV at 0 with the electron trapped. The results include those changes, while the structures and the relaxation that follows a capture are the first cell's. Any other charge takes the change of the nearest one that was repeated without a trapped carrier. Counting from the valence-band top, the first cell alone gave (+1/0) at 4.36 eV.", "At the level (+1/0) the electron is localised on a single Nb (one with 1 Cl and 5 O neighbours). Its energy is taken from the orbital that it fills, in the distorted cell with that orbital empty, since r²SCAN would spread it out, and moves with the conduction-band bottom from r²SCAN to HSE06. It isn't known whether the defect can turn negative, since no starting structure put a second electron into the first one's distortion.", "At a charge of +1, it has 2 Li at 2.20 to 2.44 Å and 2 Nb at 2.42 to 2.49 Å, where O had 2 Nb at 1.88 to 2.14 Å and 2 Li at 2.05 to 2.24 Å, and lies 0.3 Å off the site. At a charge of 0 the defect has the localised electron. 64% of its orbital is on one Nb, with 6% on another Nb nearby. The first Nb's 5 bonds to O, of 1.87 to 2.15 Å, lengthen by between 0.00 and 0.12 Å, and its bond to Cl, of 2.42 Å, shortens by 0.03 Å.", "At a charge of 0 the defect can capture a hole from the valence-band top, which frees 4.32 eV. The atoms then move, by 1.6 amu^½ Å in mass-weighted distance, and give 0.82 eV to phonons, so the emission peaks at 3.50 eV. Of that relaxation, 0.36 eV is the correction for the cell's size, mostly for the ions' polarisation beyond it. The motion and its forces are only those within the cell. By the forces that set off that motion, the phonons' mean energy is 81 meV, and so the Huang–Rhys factor is 10. That makes the band 0.61 eV wide at half its height in the cold, and 0.63 eV at 300 K. The two states' parabolas cross 3.8 eV up, which is the classical barrier to capture without light. Any error in HSE06's gap passes into these energies. Stiff modes rule the phonons' mean energy, so the Huang–Rhys factor is a lower bound. The hole is taken from its band's edge, though by this method it first traps itself in this crystal, by 0.74 eV, which would lower the zero-phonon line by as much. In our tests of an earlier version of this method in GaN, emission peaks were 0.15 to 0.9 eV too low, or 4 to 26% of its gap.", "By this method an electron also traps itself in the perfect crystal, by 0.37 eV, so no more than the rest of its depth binds it to the defect.", "Cl₂ and O₂ are taken as no richer than at 1000 K and 1 bar, and all else is at 0 K. With the Fermi level less than 2.16 eV above the valence-band top its energy is below zero, so it would form until it had pushed the Fermi level back.", "The supercell's shape and volume were held, and the strain around this Cl reaches its images, so the formation energies may be too high or too low.", "In such a compound of Nb, HSE06's gap may be too wide as well as too narrow, and the levels' depths err with it. The edges' error also passes into the formation energies of charged states, and of those with a shallow or localised carrier.", "The chemical potentials rest on energies at 0 K in r²SCAN, by our DFT code, of the elements, the host and any competing phases, each relaxed within its symmetry and searched for lower magnetic states in small cells. Those phases were picked from lists of known and predicted crystals by earlier calculations and learned potentials' estimates, so one may have been missed. Unmeasured cells that seem to be only the host with a little of the guest weren't counted."], "on HSE06": ["Our DFT code then relaxed the perfect cell and three of the defect's structures in HSE06, on the same lattice. The perfect cell's atoms moved by up to 0.06 Å, which gained 0.96 eV, and the defect's structures were given the same moves beforehand. The valence-band top and the gap of 5.13 eV are HSE06's by our DFT code for the crystal's own cell, whose atoms were relaxed likewise, but on a k-mesh and with its symmetry kept. That widened the gap by 0.10 eV.", "At each structure's end our DFT code searched for a lower electronic state, with the net spin free. The atoms were held in that search, so it can miss a state that is lower only once they have moved. For the states that count it found none more than 0.03 eV lower.", "With r²SCAN, VASP also relaxed the states that are stable or nearly so in a larger supercell, of 190 atoms whose images lie 13.7 Å apart, and corrected them likewise. That changed their energies by −0.04 eV at +1 and −0.08 eV at 0. HSE06 wasn't run in that cell, and its energies at those charges are given the same changes. Any other charge takes the change of the nearest one that was repeated without a trapped carrier. Where its own electron is spread and not trapped, that state takes the change of the one without it.", "As the Fermi level rises through the gap, the defect's charge goes from +1 to 0. (+1/0) lies 4.54 eV above the valence-band top and 0.59 eV below the conduction-band bottom. No negative state was found to be stable in the gap (but no starting structure put a second electron into the first one's distortion).", "Counting from the valence-band top, the study from r²SCAN's energies, in HSE06's gap of 5.03 eV on r²SCAN's structure, has (+1/0) at 4.32 eV. That study's energy at a charge of 0 isn't plain r²SCAN's, whose self-interaction tends to spread a carrier. The trapped electron's energy is taken from its orbital, as calculated in the same structure without that carrier.", "At a charge of +1, it has 2 Li at 2.20 to 2.45 Å and 2 Nb at 2.41 to 2.47 Å, where O had 2 Nb at 1.84 to 2.14 Å and 2 Li at 2.09 to 2.26 Å, and lies 0.3 Å off the site. At a charge of 0, with one unpaired electron and 66% of the atoms' spin on one Nb, it has 2 Li at 2.20 to 2.43 Å and 2 Nb at 2.37 to 2.47 Å, where O had 2 Nb at 1.84 to 2.14 Å and 2 Li at 2.09 to 2.26 Å, and lies 0.3 Å off the site.", "The defect's own relaxation in HSE06 gained 0.04 eV at +1 and 0.04 eV at 0. With self-interaction taken out, the study in r²SCAN traps an electron 0.71 eV from the conduction-band bottom, at a charge of 0. Methods can differ by half an eV or more on such a carrier, even on one structure.", "At a charge of 0 the defect can capture a hole from the valence-band top, which frees 4.54 eV. The atoms then move, by 1.7 amu^½ Å in mass-weighted distance, and give 1.02 eV to phonons, so the emission peaks at 3.52 eV. Of that relaxation, 0.35 eV is the correction for the cell's size, mostly for the ions' polarisation beyond it. The motion and its forces are only those within the cell. By the forces that set off that motion, the phonons' mean energy is 83 meV, and so the Huang–Rhys factor is 12. That makes the band 0.68 eV wide at half its height in the cold, and 0.71 eV at 300 K. The two states' parabolas cross 3.1 eV up, which is the classical barrier to capture without light. Any error in HSE06's gap passes into these energies. Stiff modes rule the phonons' mean energy, so the Huang–Rhys factor is a lower bound. This hybrid's light, as it's calculated here, wasn't checked against measurement.", "In such a compound of Nb, HSE06's gap may be too wide as well as too narrow, and the levels' depths err with it."], "on DD-RSH-CAM": ["Our DFT code then relaxed the perfect cell and three of the defect's structures in DD-RSH-CAM, on the same lattice. The perfect cell's atoms moved by up to 0.08 Å, which gained 1.75 eV, and the defect's structures were given the same moves beforehand. The valence-band top and the gap of 6.19 eV are DD-RSH-CAM's by our DFT code for the crystal's own cell, whose atoms were relaxed likewise, but on a k-mesh and with its symmetry kept. That widened the gap by 0.16 eV. DD-RSH-CAM's share of exact exchange falls from 100% at short range to 20% at long range, which is the inverse of the crystal's electronic permittivity, and is half way between at 0.3 Å. Where a band edge is made of d levels whose shell isn't full, DD-RSH-CAM's gap can be far too wide: by 1 to 3 eV in the monoxides from MnO to NiO (Liu et al., 2020, J. Phys.: Condens. Matter 32, 015502). In our tests it is 0.7 eV too wide in TiO₂, whose shell is empty, and in LiCoO₂, whose cobalt has no moment, it is 6.5 eV where HSE06 gives 4.2.", "At each structure's end our DFT code searched for a lower electronic state, with the net spin free. The atoms were held in that search, so it can miss a state that is lower only once they have moved. For the states that count it found none more than 0.03 eV lower.", "With r²SCAN, VASP also relaxed the states that are stable or nearly so in a larger supercell, of 190 atoms whose images lie 13.7 Å apart, and corrected them likewise. That changed their energies by −0.04 eV at +1 and −0.08 eV at 0. DD-RSH-CAM wasn't run in that cell, and its energies at those charges are given the same changes. Any other charge takes the change of the nearest one that was repeated without a trapped carrier. Where its own electron is spread and not trapped, that state takes the change of the one without it.", "As the Fermi level rises through the gap, the defect's charge goes from +1 to 0. (+1/0) lies 5.16 eV above the valence-band top and 1.03 eV below the conduction-band bottom. No negative state was found to be stable in the gap (but no starting structure put a second electron into the first one's distortion).", "Counting from the valence-band top, the study from r²SCAN's energies, in HSE06's gap of 5.0 eV, has (+1/0) at 4.32 eV. That puts (+1/0) 0.71 eV below HSE06's conduction-band bottom. That study's energy at a charge of 0 isn't plain r²SCAN's, whose self-interaction tends to spread a carrier. The trapped electron's energy is taken from its orbital, as calculated in the same structure without that carrier.", "At a charge of +1, it has 2 Li at 2.22 to 2.46 Å and 2 Nb at 2.41 to 2.49 Å, where O had 2 Nb at 1.83 to 2.13 Å and 2 Li at 2.10 to 2.27 Å, and lies 0.3 Å off the site. At a charge of 0, with one unpaired electron and 69% of the atoms' spin on one Nb, it has 2 Li at 2.22 to 2.45 Å and 2 Nb at 2.38 to 2.47 Å, where O had 2 Nb at 1.83 to 2.13 Å and 2 Li at 2.10 to 2.27 Å, and lies 0.3 Å off the site.", "The defect's own relaxation in DD-RSH-CAM gained 0.08 eV at +1 and 0.09 eV at 0. With self-interaction taken out, the study in r²SCAN traps an electron 0.71 eV from the conduction-band bottom, at a charge of 0. Methods can differ by half an eV or more on such a carrier, even on one structure.", "At a charge of 0 the defect can capture a hole from the valence-band top, which frees 5.16 eV. The atoms then move, by 1.9 amu^½ Å in mass-weighted distance, and give 1.10 eV to phonons, so the emission peaks at 4.06 eV. Of that relaxation, 0.36 eV is the correction for the cell's size, mostly for the ions' polarisation beyond it. The motion and its forces are only those within the cell. By the forces that set off that motion, the phonons' mean energy is 85 meV, and so the Huang–Rhys factor is 13. That makes the band 0.72 eV wide at half its height in the cold, and 0.75 eV at 300 K. The two states' parabolas cross 3.7 eV up, which is the classical barrier to capture without light. Any error in DD-RSH-CAM's gap passes into these energies. Stiff modes rule the phonons' mean energy, so the Huang–Rhys factor is a lower bound. This hybrid's light, as it's calculated here, wasn't checked against measurement."]}, "run_times": ["HSE06 single point, with a search for lower states, in our DFT code, 2 runs (80 atoms): 116 to 359 s each on 8 vCPUs (AMD EPYC).", "HSE06 relaxation, with a search for lower states, in our DFT code, 4 runs (80 atoms): 281 to 2,673 s each on 8 vCPUs (AMD EPYC, Intel Xeon).", "HSE06 band edges of the host in our DFT code (10 atoms): 14 s on 16 vCPUs (AMD EPYC).", "HSE06 relaxation of the host's own cell in our DFT code (10 atoms): 31 s on 8 vCPUs (AMD EPYC).", "HSE06 band edges of the host in our DFT code (10 atoms): 104 s on 8 vCPUs (Intel Xeon).", "DD-RSH-CAM single point, with a search for lower states, in our DFT code, 2 runs (80 atoms): 239 to 384 s each on 8 vCPUs (AMD EPYC).", "DD-RSH-CAM relaxation, with a search for lower states, in our DFT code, 4 runs (80 atoms): 386 to 8,273 s each on 8 vCPUs (AMD EPYC, Intel Xeon).", "DD-RSH-CAM band edges of the host in our DFT code (10 atoms): 30 s on 16 vCPUs (AMD EPYC).", "DD-RSH-CAM relaxation of the host's own cell in our DFT code (10 atoms): 57 s on 8 vCPUs (AMD EPYC).", "DD-RSH-CAM band edges of the host in our DFT code (10 atoms): 84 s on 8 vCPUs (Intel Xeon).", "HSE06 single point of a reference in our DFT code, 2 runs (2 atoms): 6 to 10 s each on 8 vCPUs (AMD EPYC).", "r²SCAN single point, with a search for lower states, in our DFT code, 3 runs (80 atoms): 29 to 87 s each on 8 vCPUs (AMD EPYC, Intel Xeon).", "r²SCAN single point of a reference in our DFT code, 2 runs (2 atoms): 4 to 9 s each on 8 vCPUs (AMD EPYC)."]}